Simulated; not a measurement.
{"material": "amorphous Hf₀.₇Si₀.₃O₂ on monolayer MoTe₂", "family": "amorphous insulators on monolayer channels", "design": {"channel": "MoTe2", "host": "Hf", "guest": "Si", "share": 0.3, "nitrogen": 0}, "what": "one periodic stack of amorphous Hf₀.₇Si₀.₃O₂ and monolayer MoTe₂, with two interfaces", "formula": "Hf33Mo12H8O98Si14Te24", "method": "A stack is periodic, with one perfect trigonal prismatic sheet of 12 formula units between the two faces of a film of the insulator. The film was melted and quenched alone by the learned potential PET-MAD, with every mass set to 25 u, and four hydrogens on each face, which extra anions balance (two H₂O in an oxide). Restraints kept it within 21 Å, the anions apart, and each hydrogen on an anion near its face. That potential, with D3's dispersion, laid the sheet on the film and set the stack's height. Then r²SCAN+rVV10 relaxed its atoms for up to about eight steps at Γ, and r²SCAN at one other k-point lined up the sheet and the film's middle by the potentials at their atoms. The insulator's edges are medians over 6 cells of the glass alone, which PET-MAD quenched and r²SCAN relaxed. They are from PBE0 with 1/ε∞ of exact exchange, in one snapshot of PET-MAD's zero-point and 300 K vibrations. The sheet is cut from the 2H crystal, as r²SCAN+rVV10 relaxes that. Its edges are the free sheet's in HSE06, each moved as spin–orbit coupling moves r²SCAN's. The code is our DFT code, but for the crystal, the spin–orbit shifts and the glass's ε∞, which are VASP's.", "check_against_measurements": {"summary": "This method failed its check, against 20 barriers for holes by photoemission on MoS₂ and WS₂ of one or more layers. A change of insulator was 1.31 eV off (root mean square), where 0.5 was allowed and predicting no change gives 1.28. The values were 1.0 eV off, and the worst, one each of TiO₂ and ZnO, 2.5 eV. Three changes of channel on silica were 0.95 eV off, against 0.57. Six conduction edges by internal photoemission were from 0.4 eV too low to 1.4 eV too high. These figures are from before hydrogen was tethered to the anions in the melt. The channel's gap, which the barrier for electrons subtracts, is unchecked, as are the density, the permittivity and the bonds.", "properties": {}}, "caveats": ["The barriers rest on the dipoles of the film's faces, which the potential and the assumed amount of hydrogen set, and the standard errors leave that out. The potential feels no long-range field, and nothing keeps a film unpolarised. So a stack's barriers are for the film's middle, between faces whose own can differ by 2 eV. An insulator that is grown on a sheet may meet it quite differently, and its screening of the sheet's gap isn't included.", "A stack has a gap if r²SCAN gives it over 0.3 eV at its one k-point. The others are averaged in, and the mean is unsound if they are the majority.", "By our own rule, a cell is partly crystallised if its cations' strongest Bragg peak is over half a perfect crystal's. Glassy ones have 0.15 to 0.4 of it, and some lie between.", "The hybrid's gaps of these glasses can miss those of real films by about 2 eV either way. Silica's is 9.9 eV against a measured 8.9 (Afanas'ev and Stesmans, 2000).", "The quick quench leaves defects in some films, such as molecules of water, or silicon with under four anions."], "this_stack": {"electron_barrier_ev": 1.764, "hole_barrier_ev": 3.764, "r2scan_gap_at_one_k_point_ev": 1.532}, "mean_of_all_stacks": {"electron_barrier_ev": 1.743, "hole_barrier_ev": 3.784, "percent_with_a_gap": 100.0}, "partly_crystallised": false, "strongest_bragg_peak_of_the_cations": 0.16, "closest_pair_across_without_hydrogen": {"atoms": "Te–O", "angstrom": 3.13}, "hydrogens_on_no_anion": 0, "oxygens_with_two_or_more_hydrogens": 0, "silicons_with_under_four_anions": 0, "quench_ps": 14.4, "structure_from_learned_potential": {"lattice_angstrom": [[12.271, 0.0, 0.0], [-6.135, 10.627, 0.0], [0.0, 0.0, 26.269]], "sites_fractional": [["Mo", 0.1658, 0.6564, 0.057], ["Te", 0.8317, 0.3217, 0.9901], ["Te", 0.8318, 0.3231, 0.1271], ["Mo", 0.3318, 0.9895, 0.0578], ["Te", 0.9972, 0.655, 0.9891], ["Te", 0.9994, 0.6584, 0.1237], ["Mo", 0.1651, 0.156, 0.0582], ["Te", 0.8285, 0.8214, 0.9891], ["Te", 0.8327, 0.8229, 0.1263], ["Mo", 0.3305, 0.4882, 0.0594], ["Te", 0.998, 0.1556, 0.99], ["Te", 0.9981, 0.1553, 0.1266], ["Mo", 0.4977, 0.822, 0.0583], ["Te", 0.1648, 0.4875, 0.9899], ["Te", 0.1635, 0.4906, 0.1268], ["Mo", 0.4984, 0.3227, 0.0594], ["Te", 0.1658, 0.9905, 0.9888], ["Te", 0.164, 0.9881, 0.1258], ["Mo", 0.6646, 0.6555, 0.0589], ["Te", 0.3324, 0.3232, 0.9906], ["Te", 0.3304, 0.3215, 0.1274], ["Mo", 0.8312, 0.9889, 0.0582], ["Te", 0.496, 0.6527, 0.9912], ["Te", 0.498, 0.6561, 0.1272], ["Mo", 0.6647, 0.1567, 0.0589], ["Te", 0.333, 0.8232, 0.9892], ["Te", 0.3306, 0.8223, 0.1261], ["Mo", 0.8313, 0.4884, 0.0582], ["Te", 0.4993, 0.1573, 0.9901], ["Te", 0.497, 0.1548, 0.127], ["Mo", 0.9976, 0.824, 0.0565], ["Te", 0.665, 0.4882, 0.9913], ["Te", 0.6661, 0.4898, 0.1275], ["Mo", 0.9979, 0.3222, 0.0587], ["Te", 0.6643, 0.9898, 0.9902], ["Te", 0.6645, 0.9888, 0.1265], ["Si", 0.1997, 0.886, 0.6395], ["O", 0.0698, 0.1368, 0.6444], ["O", 0.4693, 0.261, 0.8184], ["O", 0.155, 0.6729, 0.4154], ["Si", 0.6121, 0.1697, 0.5988], ["Hf", 0.9608, 0.5966, 0.7643], ["O", 0.5297, 0.1011, 0.3491], ["O", 0.6044, 0.7995, 0.8897], ["O", 0.4568, 0.3799, 0.3071], ["Hf", 0.3756, 0.9367, 0.3246], ["O", 0.3086, 0.7136, 0.6175], ["O", 0.7137, 0.3588, 0.8814], ["O", 0.9993, 0.2184, 0.381], ["O", 0.8538, 0.816, 0.4297], ["Hf", 0.5749, 0.4239, 0.5556], ["O", 0.4666, 0.8415, 0.3361], ["O", 0.1015, 0.7372, 0.6235], ["Hf", 0.1552, 0.654, 0.5633], ["O", 0.2566, 0.8991, 0.6962], ["O", 0.8633, 0.7635, 0.5177], ["O", 0.2764, 0.81, 0.2644], ["Hf", 0.4866, 0.2551, 0.3523], ["O", 0.7204, 0.839, 0.3532], ["O", 0.8062, 0.2806, 0.3979], ["O", 0.1396, 0.6321, 0.7249], ["O", 0.6346, 0.4469, 0.4821], ["O", 0.4048, 0.6056, 0.8178], ["O", 0.9185, 0.5864, 0.3357], ["O", 0.4478, 0.4274, 0.5989], ["O", 0.1301, 0.6875, 0.8141], ["Si", 0.77, 0.5387, 0.3368], ["O", 0.7253, 0.5283, 0.2774], ["Hf", 0.2458, 0.8445, 0.4649], ["O", 0.572, 0.1283, 0.7499], ["O", 0.9519, 0.8591, 0.3389], ["O", 0.4742, 0.4805, 0.6969], ["Hf", 0.2114, 0.5763, 0.6703], ["Si", 0.3927, 0.4288, 0.3494], ["O", 0.398, 0.1791, 0.7224], ["O", 0.8426, 0.5615, 0.4385], ["Hf", 0.8858, 0.6368, 0.6242], ["O", 0.3827, 0.2884, 0.5162], ["O", 0.3051, 0.9495, 0.5947], ["O", 0.2517, 0.0425, 0.7952], ["Hf", 0.0155, 0.9078, 0.4816], ["O", 0.3721, 0.1095, 0.2996], ["O", 0.5719, 0.9148, 0.4446], ["O", 0.5461, 0.1478, 0.6539], ["Hf", 0.5384, 0.9564, 0.7531], ["O", 0.8477, 0.7876, 0.6188], ["O", 0.9514, 0.4268, 0.772], ["Hf", 0.1545, 0.2135, 0.3986], ["Si", 0.5379, 0.2055, 0.7084], ["O", 0.7712, 0.527, 0.789], ["Hf", 0.4417, 0.6777, 0.4902], ["Hf", 0.7124, 0.351, 0.4412], ["O", 0.0387, 0.4314, 0.4166], ["O", 0.0828, 0.7219, 0.5051], ["O", 0.9174, 0.2185, 0.4722], ["O", 0.3626, 0.5028, 0.5119], ["Hf", 0.7455, 0.8087, 0.5576], ["Hf", 0.0015, 0.5628, 0.4599], ["O", 0.5311, 0.8952, 0.6854], ["O", 0.3663, 0.8393, 0.7828], ["O", 0.3408, 0.608, 0.7245], ["O", 0.2559, 0.1369, 0.593], ["Si", 0.1113, 0.056, 0.6091], ["O", 0.4737, 0.581, 0.3506], ["O", 0.8556, 0.9296, 0.7064], ["O", 0.7124, 0.5083, 0.606], ["O", 0.0937, 0.8669, 0.4195], ["Si", 0.7766, 0.8209, 0.666], ["Hf", 0.584, 0.6634, 0.8436], ["O", 0.037, 0.0673, 0.454], ["Hf", 0.2052, 0.5474, 0.3829], ["Hf", 0.6241, 0.4183, 0.8384], ["O", 0.6352, 0.627, 0.535], ["Si", 0.9306, 0.2778, 0.4151], ["O", 0.6991, 0.6897, 0.6947], ["O", 0.0956, 0.4825, 0.6093], ["O", 0.2442, 0.3993, 0.3582], ["O", 0.1967, 0.9714, 0.5018], ["Si", 0.0945, 0.9208, 0.3626], ["Hf", 0.3689, 0.468, 0.7613], ["O", 0.2756, 0.4453, 0.6492], ["O", 0.9815, 0.0307, 0.8201], ["Hf", 0.0853, 0.6819, 0.3008], ["Hf", 0.6693, 0.5282, 0.724], ["Hf", 0.2033, 0.8704, 0.7683], ["Hf", 0.5217, 0.0544, 0.426], ["Hf", 0.349, 0.0946, 0.544], ["Hf", 0.9187, 0.3807, 0.5595], ["O", 0.701, 0.8648, 0.6263], ["O", 0.1799, 0.2954, 0.5592], ["O", 0.5898, 0.0295, 0.5792], ["O", 0.8112, 0.9843, 0.5214], ["Hf", 0.5415, 0.7578, 0.377], ["Hf", 0.5051, 0.8213, 0.6183], ["Hf", 0.8265, 0.9379, 0.7796], ["O", 0.681, 0.9639, 0.7888], ["O", 0.1738, 0.4434, 0.7866], ["O", 0.7373, 0.7665, 0.8042], ["O", 0.1593, 0.0722, 0.3621], ["O", 0.2907, 0.2843, 0.7751], ["O", 0.1668, 0.868, 0.3264], ["O", 0.0665, 0.3728, 0.697], ["Si", 0.3491, 0.1901, 0.7795], ["O", 0.188, 0.2948, 0.4686], ["Hf", 0.0128, 0.1629, 0.5157], ["Si", 0.2925, 0.3501, 0.5158], ["O", 0.663, 0.1549, 0.4779], ["Si", 0.8194, 0.7972, 0.3695], ["O", 0.0243, 0.7834, 0.7592], ["O", 0.9551, 0.2358, 0.5763], ["O", 0.4867, 0.6524, 0.6278], ["O", 0.0023, 0.6411, 0.2352], ["O", 0.5917, 0.693, 0.4461], ["O", 0.0816, 0.5056, 0.5147], ["O", 0.9641, 0.2134, 0.775], ["Hf", 0.7264, 0.6374, 0.465], ["O", 0.3092, 0.7389, 0.5105], ["O", 0.6022, 0.5362, 0.8825], ["O", 0.6738, 0.4015, 0.3641], ["O", 0.3421, 0.922, 0.3991], ["O", 0.7428, 0.6406, 0.3672], ["O", 0.7574, 0.2738, 0.5963], ["O", 0.8634, 0.5844, 0.6965], ["Si", 0.0342, 0.3618, 0.7587], ["Hf", 0.2575, 0.6431, 0.7881], ["O", 0.1671, 0.5843, 0.3164], ["Si", 0.4281, 0.5063, 0.642], ["O", 0.6278, 0.3551, 0.7097], ["O", 0.4114, 1.0, 0.4904], ["O", 0.9435, 0.5513, 0.5773], ["O", 0.0265, 0.0158, 0.5552], ["O", 0.0987, 0.9366, 0.6401], ["O", 0.3693, 0.3118, 0.3907], ["O", 0.8471, 0.3949, 0.4937], ["O", 0.5381, 0.2267, 0.5635], ["O", 0.5484, 0.511, 0.7854], ["Hf", 0.0974, 0.3042, 0.6284], ["O", 0.3684, 0.6581, 0.42], ["Hf", 0.6622, 0.0072, 0.5095], ["O", 0.5695, 0.8168, 0.5415], ["O", 0.5248, 0.2243, 0.4255], ["H", 0.6354, 0.4961, 0.2738], ["H", 0.3022, 0.1101, 0.2835], ["H", 0.3148, 0.7652, 0.2501], ["H", 0.9115, 0.5984, 0.2346], ["H", 0.0557, 0.0227, 0.8215], ["H", 0.0123, 0.1845, 0.7946], ["H", 0.7539, 0.3108, 0.8738], ["H", 0.6337, 0.8849, 0.879]]}, "structure_after_r2scan": {"lattice_angstrom": [[12.271, 0.0, 0.0], [-6.135, 10.627, 0.0], [0.0, 0.0, 26.269]], "sites_fractional": [["Mo", 0.2686, 0.6576, 0.0621], ["Te", 0.9315, 0.3244, 0.9942], ["Te", 0.9336, 0.325, 0.1317], ["Mo", 0.4316, 0.9897, 0.0635], ["Te", 0.0999, 0.6577, 0.9945], ["Te", 0.1037, 0.6583, 0.1305], ["Mo", 0.2675, 0.1583, 0.0629], ["Te", 0.9325, 0.8238, 0.9945], ["Te", 0.9341, 0.8256, 0.1321], ["Mo", 0.4321, 0.4885, 0.0632], ["Te", 0.0994, 0.1572, 0.9946], ["Te", 0.0998, 0.1584, 0.1308], ["Mo", 0.5993, 0.8252, 0.0637], ["Te", 0.2674, 0.4902, 0.9939], ["Te", 0.2659, 0.4904, 0.1311], ["Mo", 0.5986, 0.3243, 0.063], ["Te", 0.2663, 0.9907, 0.9945], ["Te", 0.2654, 0.9911, 0.1318], ["Mo", 0.7676, 0.6587, 0.0641], ["Te", 0.4332, 0.3238, 0.9938], ["Te", 0.4327, 0.3235, 0.132], ["Mo", 0.9325, 0.9902, 0.063], ["Te", 0.5997, 0.6578, 0.9965], ["Te", 0.5988, 0.6568, 0.132], ["Mo", 0.7671, 0.1579, 0.0634], ["Te", 0.4343, 0.8255, 0.9944], ["Te", 0.4319, 0.8233, 0.1318], ["Mo", 0.9334, 0.491, 0.0632], ["Te", 0.5988, 0.1567, 0.9952], ["Te", 0.5993, 0.1574, 0.1315], ["Mo", 0.0995, 0.8246, 0.0631], ["Te", 0.7664, 0.4927, 0.9952], ["Te", 0.7655, 0.4895, 0.1313], ["Mo", 0.099, 0.325, 0.0625], ["Te", 0.7658, 0.9906, 0.9947], ["Te", 0.767, 0.9914, 0.1319], ["Si", 0.1765, 0.8855, 0.6379], ["O", 0.0456, 0.1351, 0.6437], ["O", 0.4471, 0.2522, 0.8163], ["O", 0.135, 0.6792, 0.4148], ["Si", 0.5907, 0.1717, 0.596], ["Hf", 0.939, 0.5929, 0.7638], ["O", 0.5037, 0.103, 0.3465], ["O", 0.5871, 0.7888, 0.8875], ["O", 0.431, 0.3841, 0.3068], ["Hf", 0.3454, 0.9406, 0.323], ["O", 0.2842, 0.7156, 0.6176], ["O", 0.6924, 0.3443, 0.8767], ["O", 0.9729, 0.2195, 0.3833], ["O", 0.8267, 0.8223, 0.4291], ["Hf", 0.5514, 0.425, 0.5534], ["O", 0.4335, 0.8423, 0.3369], ["O", 0.0761, 0.738, 0.621], ["Hf", 0.1317, 0.6524, 0.563], ["O", 0.2348, 0.8957, 0.694], ["O", 0.8388, 0.7631, 0.5155], ["O", 0.2498, 0.8166, 0.2616], ["Hf", 0.4624, 0.26, 0.3505], ["O", 0.6916, 0.8432, 0.3527], ["O", 0.7833, 0.2839, 0.3977], ["O", 0.1198, 0.6299, 0.7233], ["O", 0.6093, 0.4494, 0.4794], ["O", 0.383, 0.5978, 0.8177], ["O", 0.8958, 0.5961, 0.334], ["O", 0.4274, 0.4274, 0.5989], ["O", 0.109, 0.6832, 0.8124], ["Si", 0.7469, 0.5468, 0.3359], ["O", 0.7022, 0.5411, 0.2769], ["Hf", 0.224, 0.8465, 0.4641], ["O", 0.5499, 0.1249, 0.747], ["O", 0.9231, 0.8627, 0.3379], ["O", 0.4534, 0.4784, 0.6974], ["Hf", 0.1934, 0.5741, 0.6699], ["Si", 0.3657, 0.4323, 0.3489], ["O", 0.3751, 0.1762, 0.7199], ["O", 0.8186, 0.566, 0.4355], ["Hf", 0.8631, 0.6316, 0.623], ["O", 0.3591, 0.2889, 0.5149], ["O", 0.2804, 0.9488, 0.5923], ["O", 0.2295, 0.0366, 0.7927], ["Hf", 0.9915, 0.9091, 0.4804], ["O", 0.3415, 0.1134, 0.3005], ["O", 0.5422, 0.9098, 0.4411], ["O", 0.527, 0.1532, 0.6512], ["Hf", 0.5174, 0.9541, 0.7519], ["O", 0.8261, 0.7852, 0.616], ["O", 0.9304, 0.4243, 0.7713], ["Hf", 0.1294, 0.2153, 0.398], ["Si", 0.5159, 0.2044, 0.7067], ["O", 0.7522, 0.5244, 0.7888], ["Hf", 0.4145, 0.6748, 0.4895], ["Hf", 0.6896, 0.3567, 0.4386], ["O", 0.0155, 0.439, 0.4138], ["O", 0.0593, 0.7252, 0.5048], ["O", 0.9051, 0.2403, 0.4755], ["O", 0.3372, 0.5012, 0.5123], ["Hf", 0.7225, 0.8092, 0.5556], ["Hf", 0.9786, 0.57, 0.458], ["O", 0.5078, 0.8937, 0.6839], ["O", 0.345, 0.8349, 0.7807], ["O", 0.3216, 0.6061, 0.7244], ["O", 0.2315, 0.1361, 0.5906], ["Si", 0.0877, 0.0552, 0.6082], ["O", 0.4454, 0.5845, 0.3502], ["O", 0.8304, 0.9205, 0.7048], ["O", 0.6922, 0.5054, 0.6016], ["O", 0.0633, 0.8643, 0.4181], ["Si", 0.7534, 0.8143, 0.6635], ["Hf", 0.5625, 0.6505, 0.8444], ["O", 0.0111, 0.0684, 0.4537], ["Hf", 0.1799, 0.5537, 0.3794], ["Hf", 0.6047, 0.4074, 0.8378], ["O", 0.6107, 0.6275, 0.5337], ["Si", 0.9095, 0.2857, 0.4159], ["O", 0.6754, 0.6805, 0.69], ["O", 0.0829, 0.4824, 0.6061], ["O", 0.2166, 0.4008, 0.3572], ["O", 0.1763, 0.9763, 0.4982], ["Si", 0.0652, 0.9205, 0.3616], ["Hf", 0.3463, 0.462, 0.7616], ["O", 0.2523, 0.4367, 0.6515], ["O", 0.9553, 0.0226, 0.8173], ["Hf", 0.0572, 0.6868, 0.2944], ["Hf", 0.6486, 0.5266, 0.7254], ["Hf", 0.1823, 0.8653, 0.7664], ["Hf", 0.4983, 0.0565, 0.4232], ["Hf", 0.326, 0.0947, 0.5422], ["Hf", 0.8985, 0.3768, 0.554], ["O", 0.6745, 0.8568, 0.6248], ["O", 0.155, 0.2934, 0.5586], ["O", 0.5649, 0.0294, 0.5777], ["O", 0.7838, 0.9864, 0.5195], ["Hf", 0.5133, 0.7632, 0.3773], ["Hf", 0.4791, 0.8188, 0.6174], ["Hf", 0.7997, 0.9238, 0.7783], ["O", 0.6602, 0.9577, 0.7849], ["O", 0.1526, 0.4395, 0.7846], ["O", 0.7094, 0.7503, 0.7999], ["O", 0.1316, 0.0722, 0.3622], ["O", 0.2679, 0.2783, 0.7739], ["O", 0.1373, 0.8687, 0.3248], ["O", 0.0418, 0.3736, 0.6955], ["Si", 0.3272, 0.1846, 0.7777], ["O", 0.1648, 0.2937, 0.4679], ["Hf", 0.9883, 0.1633, 0.5156], ["Si", 0.2674, 0.3487, 0.5154], ["O", 0.6407, 0.1515, 0.4752], ["Si", 0.7915, 0.8026, 0.369], ["O", 0.0032, 0.7801, 0.7577], ["O", 0.931, 0.2325, 0.5767], ["O", 0.4551, 0.6477, 0.6285], ["O", 0.9633, 0.6473, 0.2315], ["O", 0.5652, 0.694, 0.4455], ["O", 0.0584, 0.5091, 0.5114], ["O", 0.9428, 0.2106, 0.7721], ["Hf", 0.7008, 0.6397, 0.4626], ["O", 0.2858, 0.7397, 0.51], ["O", 0.5875, 0.5262, 0.8823], ["O", 0.6516, 0.4073, 0.362], ["O", 0.3147, 0.9311, 0.3981], ["O", 0.7162, 0.6453, 0.3677], ["O", 0.7364, 0.2729, 0.5913], ["O", 0.8425, 0.5805, 0.6951], ["Si", 0.012, 0.359, 0.7575], ["Hf", 0.2379, 0.6395, 0.7878], ["O", 0.1356, 0.5871, 0.3136], ["Si", 0.4051, 0.5026, 0.6429], ["O", 0.6064, 0.3544, 0.7099], ["O", 0.392, 0.9994, 0.4894], ["O", 0.9233, 0.544, 0.5783], ["O", 0.0006, 0.0137, 0.5546], ["O", 0.0774, 0.9381, 0.64], ["O", 0.3445, 0.3155, 0.3902], ["O", 0.822, 0.4028, 0.4916], ["O", 0.5159, 0.2273, 0.5604], ["O", 0.5245, 0.501, 0.7862], ["Hf", 0.0727, 0.3021, 0.6286], ["O", 0.3408, 0.6565, 0.4199], ["Hf", 0.6301, 0.0017, 0.5078], ["O", 0.5431, 0.814, 0.5405], ["O", 0.5021, 0.2268, 0.4232], ["H", 0.6129, 0.5105, 0.2727], ["H", 0.2716, 0.115, 0.2847], ["H", 0.2904, 0.7784, 0.2434], ["H", 0.8727, 0.6081, 0.2344], ["H", 0.0327, 0.0206, 0.8197], ["H", 0.9862, 0.1779, 0.7926], ["H", 0.7396, 0.3096, 0.8913], ["H", 0.6127, 0.8752, 0.8938]]}, "definitions": "The barrier for holes is the channel's valence edge less the insulator's, and that for electrons is the insulator's conduction edge less the channel's. By our own rule, the glass's valence edge passes over one filled level for every 20 anions, which in oxides usually puts it 0.2 to 0.7 eV under the highest, and with nitrogen can put it further. Its conduction edge passes over up to as many empty levels that are spread over fewer than ten atoms.", "run_times": ["r²SCAN and HSE06 on the channel in our DFT code, 2 runs (3 to 12 atoms): 17 to 235 s each on 16 vCPUs (AMD EPYC, Intel Xeon).", "melt, quench and vibrations of the glass with PET-MAD, 6 runs (102 atoms): 1,969 to 2,621 s each on 4 vCPUs (AMD EPYC).", "r²SCAN relaxation of the glass in our DFT code, 6 runs (102 atoms): 174 to 953 s each on 16 vCPUs (AMD EPYC, Intel Xeon).", "levels of the glass in our DFT code, once with HSE06 and twice with dielectric-dependent PBE0, 6 runs (102 atoms): 341 to 704 s each on 16 vCPUs (AMD EPYC, Intel Xeon).", "melt and quench of the film with PET-MAD, 16 runs (153 atoms): 991 to 2,753 s each on 4 vCPUs (AMD EPYC, Intel Xeon).", "relaxation of the sheet on the film with PET-MAD and D3, 16 runs (189 atoms): 344 to 737 s each on 4 vCPUs (AMD EPYC, Intel Xeon).", "r²SCAN+rVV10 relaxation of the stack in our DFT code, 16 runs (189 atoms): 135 to 258 s each on 16 vCPUs (AMD EPYC, Intel Xeon)."]}